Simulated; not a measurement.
{"formula": "BaSrSn", "space_group": "Pnma", "property": "Bader charges", "method": {"name": "r²SCAN, with Bader's analysis of the density", "program": "our DFT code", "known_error": "In our tests on over 100 crystals, our DFT code's and VASP's mean charges of an element differed by 0.01 e in the median, and by about 0.3 e at most, in perchlorates, where our DFT code's match a calculation with all the electrons."}, "notes": ["A Bader charge is not an oxidation state: in a salt it's usually smaller, and in an alloy it also counts how the atoms share the space.", "Our own script averages the atoms' charges, and gives any maximum of the density on a bond between two like atoms of a non-metal or metalloid to those atoms.", "The values leave out spin–orbit coupling."], "caution": "The crystal's structure or ground state is in some doubt; see the notes after the results.", "values": {"mean_charges_e": {"Ba": 1.16, "Sr": 1.26, "Sn": -2.42}, "mean_basin_volumes_Å3": {"Ba": 34.8, "Sr": 24.2, "Sn": 65.6}}, "structure": {"cell": {"a": 8.955, "b": 5.484, "c": 10.153}, "sites": [["Ba", "4c", 0.0228, 0.25, 0.1797], ["Sr", "4c", 0.1474, 0.25, 0.5754], ["Sn", "4c", 0.2643, 0.25, 0.8944]], "relaxed_in": "r²SCAN", "starting_structure": "a calculated one from the Alexandria database"}, "ground_state": {"method": "r²SCAN", "program": "our DFT code", "energy_above_hull_meV_per_atom": 0, "magnetic_order": "none"}, "notes_on_the_results": {"notes": ["The remaining notes are on the crystal's structure and ground state.", "In r²SCAN, a gap as narrow as this crystal's is often half the real one, or less."]}, "run_times": {"this_property": ["Our DFT code, r²SCAN single point with Bader charges (12 atoms, 90 k-points): 31 s on 4 vCPUs (AMD EPYC)."]}}